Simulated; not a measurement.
{"formula": "LiBr", "space_group": "Fm-3m", "property": "relaxed structure and ground state", "method": {"name": "r²SCAN+D3", "program": "dft", "in_general": "The crystal is relaxed with density functional theory in a plane-wave PAW code, using r²SCAN+D3, with spin. That is r²SCAN, a meta-GGA functional, with the D3(BJ) correction for dispersion forces. DFT starts from a learned potential's guess (PET-MAD or PET-OMat) where that lies near the starting structure, and from the starting structure too where the guess goes far. A few collinear magnetic orders are tried wherever a moment survives, and the relaxation keeps the starting symmetry unless such an order lowers it. All this is at 0 K, for perfectly ordered crystals, without zero-point energy, spin–orbit coupling or a Hubbard U. D3 adds an attraction between pairs of atoms, whose strength goes by their elements and their numbers of neighbours. It is used with Becke–Johnson damping and without its three-body term. D4 has one, but its pair terms differ too, since they depend on charges and have other fitted numbers. In the binding between layers, chains or molecules, that difference outweighed the triples in about half of 38 crystals that we compared. For some elements the pairs' strength can change abruptly with the number of neighbours, which put steps of up to 75 meV per atom in the energies of their measured crystals as we scaled the cells. Such steps turned up with Cr, Mn, Fe, Co, Ni, Ge, Mo, Tc, Ru, Pd, In, Sn, W, Re, Tl and Pb, though seldom with some of them."}, "structure": {"cell": {"a": 5.421}, "sites": [["Li", "4a", 0, 0, 0], ["Br", "4b", 0.5, 0.5, 0.5]], "relaxed_in": "r²SCAN+D3", "starting_structure": "a measured one from the Crystallography Open Database", "before_relaxation": {"space_group": "Fm-3m", "cell": {"a": 5.501}, "sites": [["Li", "4a", 0, 0, 0], ["Br", "4b", 0.5, 0.5, 0.5]]}}, "values": {"volume_Å3_per_atom": 19.91, "density_g_per_cm3": 3.62, "formation_energy_eV_per_atom": -1.758, "band_gap_eV": 6.04, "least_direct_gap_eV": 6.04, "magnetic_order": "none"}, "measured": ["Measured at an unlisted temperature: a = 5.501 Å (Wyckoff, Crystal Structures, volume 1, 1963; COD 9008664). The relaxed volume is 4.3% smaller."], "notes_on_the_results": {"notes": ["Relaxed LiBr: space group Fm-3m, 2 atoms in the primitive cell, 19.91 Å³ per atom, 3.62 g/cm³", "Neighbours: Li has 6 Br at 2.71 Å [LiBr₆ octahedron]. Br has 6 Li at 2.71 Å. The shortest Li–Li distance is 3.83 Å.", "Formation energy: −1.758 eV per atom, from bcc Li (space group Im-3m) and solid Br₂ (space group Cmce).", "Magnetism: no moments survive from a start with parallel spins.", "Band gap (r²SCAN+D3): 6.04 eV, direct, at Γ. The valence bands are as high at a point near k = (0.12, 0.12, 0), to within 0.01 eV. Here k is in the reciprocal axes of the conventional cell."]}, "run_times": {"this_calculation": ["r²SCAN+D3 single point, 2 runs (2 atoms): 1 s (6×6×6 k-mesh, spin-polarised) and 1 s (1,024 k-points) on 4 vCPUs (Intel Xeon).", "r²SCAN+D3 relaxation (2 atoms, 6×6×6 k-mesh, 3 steps): 1 s on 4 vCPUs (Intel Xeon).", "r²SCAN+D3 single point with band energies, 2 runs (2 atoms, 6×6×6 k-mesh): 1 s (bands at 69 k-points) and 1 s (bands at 9 k-points) on 4 vCPUs (Intel Xeon).", "s-dftd3, D3 dispersion energies at several volumes (2 atoms): 1 s on 4 vCPUs (AMD EPYC).", "Together these used 24 vCPU-seconds."]}}